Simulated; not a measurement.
{"formula": "C15H12Br2O", "space_group": "Cc", "property": "effective masses", "method": {"name": "r²SCAN+rVV10 without spin–orbit coupling or phonons, as the bare bands' conductivity masses, averaged over each edge's carriers at 300 K", "program": "The DFT code and BoltzTraP2 26.3.1"}, "notes": ["A carrier's mass is the harmonic mean over directions.", "The distance to the next band is the least at one k-point, among the states within 0.1 eV of the edge.", "A density-of-states mass gives the effective density of states at 300 K, and can lie under the conductivity mass where a band isn't parabolic.", "Values are capped at 50 mₑ. A heavier mass is only rough, and the interpolation's noise can make it far too light.", "Coordinates of k are in the reciprocal axes of the conventional cell.", "The remaining notes are on the crystal's structure and ground state.", "In a crystal of molecules, the gap in r²SCAN+rVV10 was typically 35 to 45% narrower than by G₀W₀ in our tests."], "structure": {"cell": {"a": 20.35, "b": 7.214, "c": 10.198, "beta": 117.09}, "sites": [["C", "4a", 0, 0.0083, 0], ["C", "4a", 0.0378, 0.1543, 0.4706], ["C", "4a", 0.1014, 0.2735, 0.7318], ["C", "4a", 0.1022, 0.2376, 0.5979], ["C", "4a", 0.1624, 0.3536, 0.8469], ["C", "4a", 0.1646, 0.2829, 0.5814], ["C", "4a", 0.2246, 0.3994, 0.8296], ["C", "4a", 0.2257, 0.3632, 0.6968], ["C", "4a", 0.2641, 0.0905, 0.3525], ["C", "4a", 0.2688, 0.1262, 0.2226], ["C", "4a", 0.3185, 0.1559, 0.4862], ["C", "4a", 0.328, 0.2247, 0.2269], ["C", "4a", 0.3772, 0.2584, 0.4909], ["C", "4a", 0.3824, 0.2933, 0.3611], ["C", "4a", 0.4437, 0.3997, 0.3586], ["H", "4a", 0.05, 0.1247, 0.3793], ["H", "4a", 0.0528, 0.2411, 0.7456], ["H", "4a", 0.1613, 0.3807, 0.9504], ["H", "4a", 0.1651, 0.2557, 0.477], ["H", "4a", 0.2178, 0.0112, 0.348], ["H", "4a", 0.2259, 0.0763, 0.1186], ["H", "4a", 0.272, 0.4632, 0.9191], ["H", "4a", 0.2741, 0.3972, 0.6833], ["H", "4a", 0.3156, 0.1272, 0.5877], ["H", "4a", 0.3334, 0.2506, 0.1276], ["H", "4a", 0.4189, 0.3076, 0.5963], ["H", "4a", 0.4785, 0.4749, 0.0769], ["O", "4a", 0.4505, 0.4151, 0.2462], ["Br", "4a", 0.0731, 0.2092, 0.1006], ["Br", "4a", 0.4567, 0.1548, 0.8862]], "relaxed_in": "r²SCAN+rVV10", "starting_structure": "a measured one from the Crystallography Open Database"}, "values": {"electron_mass_mₑ": 3.9, "electron_masses_by_direction_mₑ": {"at 3° from the normal to the bc plane": 1.6, "at 3° from c": 15, "along b": 17}, "electron_density_of_states_mass_mₑ": 7.2, "effective_density_of_conduction_states_at_300_K_per_cm3": 4.9e+20, "conduction_bottom_at": "near k = (1, 0.3, 0)", "distance_to_the_next_conduction_band_eV": 0.04, "hole_mass_mₑ": 14, "hole_masses_by_direction_mₑ": {"at 11° from the normal to the bc plane": 8.9, "along b": 11, "at 11° from c": "over 50"}, "hole_density_of_states_mass_mₑ": 12, "effective_density_of_valence_states_at_300_K_per_cm3": 1.1e+21, "valence_top_at": "zone-boundary point k = (1, 0, 0)", "distance_to_the_next_valence_band_eV": 0.0}, "ground_state": {"method": "r²SCAN+rVV10", "program": "dft", "energy_above_hull_meV_per_atom": 183, "magnetic_order": "none"}, "notes_on_the_results": {"notes": ["Holes, whose edge lies at the zone-boundary point k = (1, 0, 0): 8.89 mₑ at 11° from the normal to the bc plane, 11.0 along b and 90 at 11° from c, with a harmonic mean of 14.0. Their density-of-states mass, with all bands and valleys, is 12.4 mₑ. At the edge's own wavevector, the next band lies 0.06 eV lower. Among the states within 0.1 eV of the edge, that vertical distance falls to zero."], "on_the_method": {"known_error": "We have no test on crystals of molecules or on bands as narrow as its electrons' and holes', whose masses depend strongly on the functional, and whose real carriers often hop as small polarons."}}, "run_times": {"this_property": ["r²SCAN+rVV10 single point with band energies, 7 runs (60 atoms, 16 k-points): from 8 s (bands at 1 k-point) to 2.9 min (bands at 320 k-points) on 16 vCPUs, summing to 9.8 min.", "BoltzTraP2, band interpolation and Boltzmann transport (60 atoms, 10 bands, 541 irreducible k-points): 12 s on 4 vCPUs (Intel Xeon).", "Together these used 2.6 vCPU-hours."]}}